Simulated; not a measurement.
{"formula": "Mg3MnTe4", "space_group": "P-4m2", "property": "electric field gradients and quadrupole couplings", "method": {"name": "r²SCAN+rVV10", "program": "dft", "known_error": "In our tests on 74 crystals, none a known magnet or with a U, 83 quadrupole couplings lay typically 10% from the measured ones, but small ones can be far off, and in four salts with nearly degenerate d orbitals Fe's Mössbauer splittings were mostly 1.6 to 3 times too large."}, "notes": ["The gradients are for atoms at rest. Vzz is the tensor's principal value of largest size. A coupling is the size of eQVzz/h, for the isotope's tabulated quadrupole moment Q (Stone, IAEA, INDC(NDS)-0833, 2021). A site's number counts its element's sites in the structure's order.", "Spin–orbit coupling is left out, which can move the gradients at and beside Te. In our tests it moved some heavy elements' by next to nothing, and Bi's in Bi₂Se₃ by over half.", "The gradients are those of the magnetic state, whose order, uneven filling of the orbitals or slight distortion can give a site a gradient or an asymmetry that the structure's symmetry forbids. Where it makes a site's atoms differ, the largest is given. An NQR line leaves out the hyperfine field of that order, which would split it.", "The remaining notes are on the crystal's structure and ground state.", "Without a U, the gap in r²SCAN+rVV10 of a compound with moments on an open d shell can be several times too narrow.", "With spin–orbit coupling a gap in r²SCAN+rVV10 is usually too narrow, so it needn't be nearer the real one than the gap without.", "r²SCAN+rVV10 can choose the wrong magnetic order, or give one to a crystal that really has none."], "structure": {"cell": {"a": 4.525, "c": 12.804}, "sites": [["Mg", "1a", 0, 0, 0], ["Mg", "2f", 0.5, 0.5, 0.2535], ["Mn", "1d", 0, 0, 0.5], ["Te", "2g", 0, 0.5, 0.1268], ["Te", "2g", 0, 0.5, 0.6194]], "relaxed_in": "r²SCAN+rVV10", "starting_structure": "a calculated one from the Materials Project"}, "values": {"sites": {"Mg1": {"Vzz_1e21_V_per_m2": -0.069, "asymmetry": 0.0, "isotope": "25Mg", "quadrupole_coupling_size_MHz": 0.33, "highest_NQR_line_MHz": 0.099}, "Mg2": {"Vzz_1e21_V_per_m2": -0.06, "asymmetry": 0.25, "isotope": "25Mg", "quadrupole_coupling_size_MHz": 0.29, "highest_NQR_line_MHz": 0.086}, "Mn": {"Vzz_1e21_V_per_m2": 0.54, "asymmetry": 0.0, "Vzz_axis": "along c", "isotope": "55Mn", "quadrupole_coupling_size_MHz": 4.29, "highest_NQR_line_MHz": 1.29}, "Te1": {"Vzz_1e21_V_per_m2": 0.74, "asymmetry": 0.04}, "Te2": {"Vzz_1e21_V_per_m2": 2.63, "asymmetry": 0.51}}}, "ground_state": {"method": "r²SCAN+rVV10", "program": "dft", "energy_above_hull_meV_per_atom": 10, "magnetic_order": "antiferromagnetic"}, "notes_on_the_results": {"notes": ["By Löwdin's projections, Mn's d orbitals hold 5.36 electrons, and dxy + dx²−y² − (dxz + dyz)/2 − dz² is 0.00, with z along the axis of Vzz. These counts move charge from anions to cations, so they compare only between sites with like neighbours, and to about 0.03 electron. A positive imbalance makes Vzz more positive, but uneven p orbitals, which aren't counted, often outweigh it."]}, "run_times": {"this_property": ["r²SCAN+rVV10 single point with electric field gradients (16 atoms, 64 k-points, spin-polarised): 30 s on 16 vCPUs (AMD EPYC).", "r²SCAN+rVV10 single point (16 atoms, 64 k-points, spin-polarised): 31 s on 16 vCPUs (AMD EPYC).", "Together these used 16 vCPU-minutes."]}}